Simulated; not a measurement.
{"formula": "Ag2GaAlO4", "space_group": "P-3m1", "property": "band gap's change with temperature", "method": {"name": "the non-adiabatic theory of Allen, Heine and Cardona, with r²SCAN's electrons and harmonic phonons from displaced atoms in a supercell, and a learned potential's thermal expansion", "program": "VASP 6.6.1, with our DFT code for the Born charges, the electronic permittivity and the expansion's effect on the gap; UPET 0.3.1 for the learned potentials; phonopy 4.13.0 to test the phonons; and our own scripts for the force constants, the longest polar waves, Fröhlich's estimate and the expansion", "known_error": "In our tests on tetrahedral group IV, III–V and II–VI semiconductors, 12 slopes near 300 K were typically 12% off measurement, mostly too gentle, and 15 zero-point shifts 40% off (most against the values in Miglio et al., arXiv:2011.12765), mostly too large in size, but other crystals may err far more: in LiH the method missed nearly all of the gap's measured fall from 0 to 300 K."}, "notes": ["Each shift, and each change of the cell, is from the static crystal, whose atoms are at rest. A band edge's shift is positive upward in energy. The edges' wave vectors are the ground state's, and a real or warm crystal may order its valleys otherwise. Excitons, spin–orbit coupling and the phonons' anharmonicity are left out.", "The thermal expansion is by the quasi-harmonic approximation to first order, in the learned potential PET-OMAD, on a structure that the potential relaxed and DFT didn't. Its strains are put on the cell that is given, and DFT gives their effect on the gap.", "Such potentials' expansions are typically 10 to 20% off measurement, and sometimes far more, and they often err on which axis expands more.", "The phonons were calculated in one supercell, of 96 atoms and with one wave vector for its electrons, and interpolated to a mesh of 24×24×6, with a correction for longer polar waves.", "The real gap of some compounds of Ag widens with warming. If this is such a crystal, even the slope's sign may be wrong. After our tests, and with our DFT code, this method gave PbTe +0.03 meV/K in all and −0.08 at a fixed lattice, against a measured +0.3 to +0.5 (quoted in arXiv:1809.02643).", "Fröhlich's binding, αħω, is what the field of the polar phonons alone would give a carrier at its band edge, and is only for comparison. Its mass is the square of the mean of √m over directions and over the edge's bands, a polar phonon's energy from the edge.", "The gap at 300 K is the ground state's gap plus the shift, so it has that gap's error.", "The remaining notes are on the crystal's structure and ground state.", "r²SCAN puts Cu's and Ag's filled d levels too high, so such a compound's gap is typically 0.8 to 1.5 eV too narrow, and can close."], "values": {"slope_at_300_K_meV_per_K": -0.3, "zero_point_shift_meV": -242, "shift_at_300_K_meV": -290, "change_from_0_to_300_K_meV": -48, "band_gap_at_300_K_in_r²SCAN_eV": 1.2, "by_vibrations_at_a_fixed_lattice": {"slope_at_300_K_meV_per_K": -0.24, "zero_point_shift_meV": -215, "shift_at_300_K_meV": -253}, "by_thermal_expansion": {"slope_at_300_K_meV_per_K": -0.06, "zero_point_shift_meV": -27, "shift_at_300_K_meV": -36}, "valence_edge_at_a_fixed_lattice": {"at": "M", "slope_at_300_K_meV_per_K": 0.03, "zero_point_shift_meV": 125, "shift_at_300_K_meV": 124}, "conduction_edge_at_a_fixed_lattice": {"at": "Γ", "slope_at_300_K_meV_per_K": -0.21, "zero_point_shift_meV": -89, "shift_at_300_K_meV": -129}, "frohlich_coupling": {"hole": null, "electron": 0.85}, "frohlich_binding_meV": {"hole": null, "electron": 56}, "frohlich_mass_m_e": {"hole": null, "electron": 0.45}, "mean_electronic_permittivity": 5.4, "mean_static_permittivity": 10.2, "mean_polar_phonon_meV": 66, "mean_phonon_meV": 44, "rms_displacement_along_one_axis_pm": {"O": {"0 K": 5.0, "300 K": 7.2}, "Al": {"0 K": 4.3, "300 K": 6.6}, "Ga": {"0 K": 3.5, "300 K": 6.6}, "Ag": {"0 K": 3.7, "300 K": 8.3}}, "volume_change_in_a_learned_potential_percent": {"0 K": 0.85, "300 K": 1.31}, "axes_change_at_300_K_in_a_learned_potential_percent": {"a": 0.51, "c": 0.29}}, "structure": {"cell": {"a": 2.931, "c": 12.349}, "sites": [["Ag", "2d", "1/3", "2/3", 0.253], ["Ga", "1a", 0, 0, 0], ["Al", "1b", 0, 0, 0.5], ["O", "2d", "1/3", "2/3", 0.0827], ["O", "2d", "1/3", "2/3", 0.4238]], "relaxed_in": "r²SCAN", "starting_structure": "a calculated one from the Open Quantum Materials Database"}, "ground_state": {"method": "r²SCAN", "program": "our DFT code", "energy_above_hull_meV_per_atom": 8, "band_gap_eV": 1.49, "magnetic_order": "none"}, "notes_on_the_results": {"notes": ["A second learned potential, PET-MAD, gives its own expansion, likewise of a structure that it relaxed, which moves the gap by −26 meV at 0 K and −33 meV at 300 K, with a slope of −0.056 meV/K.", "Halving that mesh moves the shifts at 0 and 300 K by 12 and 8 meV, and the slope by 0.02 meV/K.", "The valence band is flat, or curves towards the gap, in some direction, so its Fröhlich coupling isn't given, and nothing here shows whether a hole would trap itself, which this theory leaves out.", "In VASP's runs for the vibrations, the gap between the wave vectors of the ground state's edges is 1.48 eV before any shift."]}, "run_times": {"this_property": ["Our DFT code, r²SCAN single point, 8 runs (8 atoms): from 6 s (225 k-points) to 8 s (441 k-points) on 4 vCPUs (AMD EPYC), summing to 55 s.", "Our DFT code, r²SCAN DFPT permittivity and Born charges with their ground state (8 atoms, 225 k-points, further k-points of its own for the field's response): 8 s on 16 vCPUs (AMD EPYC).", "The learned potential PET-OMAD, relaxation, and quasi-harmonic phonons in supercells (8-atom unit cell): 2.6 min on 4 vCPUs (AMD EPYC).", "Our DFT code, r²SCAN single point with band energies, 8 runs (8 atoms, 128 k-points): from 5 s (bands at 21 k-points) to 8 s (bands at 52 k-points) on 4 vCPUs (AMD EPYC), summing to 54 s.", "The learned potential PET-MAD, relaxation, and quasi-harmonic phonons in supercells (8-atom unit cell): 2.2 min on 4 vCPUs (AMD EPYC)."]}}